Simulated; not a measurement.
{"formula": "Pt7Sn", "space_group": "Fm-3m", "property": "orbital make-up of the electronic states", "method": {"name": "r²SCAN, with Löwdin's projections of the states", "program": "our DFT code", "known_error": "In our tests on 61 crystals, our DFT code and VASP agreed within 0.05 eV on a centre and 1 point on a share nine times in ten, but another choice of orbitals often changes a share by 10 to 60% of itself, and typically moves a centre by 0.1 eV, or by 0.3 for an early metal's d and 0.7 for a metal's p."}, "notes": ["Our DFT code projects the states on free atoms' orbitals, made orthogonal by Löwdin's method, and our own script averages over energy, so counts and shares are approximate.", "A shell's centre is the mean energy of the middle 80% of its filled states, over all its element's atoms, and its marks are the means around their 10% and 90% points. Its count includes its share of the bonds, so a formally empty shell has one too.", "Energies are from the Fermi level, and states are counted down to −12 eV, or −17 for Sn 5s and Sn 5p. A shell may have gaps between its marks, so its centre is a mean and needn't be a level. Weight in a distant band can pull a mark far out, and the centre too.", "Densities of states are of both spins, and are converged to about 5%, except beside narrow peaks and in dips. Those at the Fermi level are averaged over about 0.1 eV, so beside a steep edge they take in its tail.", "The rest of the states lies in shells that aren't named, such as most elements' outer s, or in no orbital, as between the atoms. Most metals' empty p shells aren't projected on, so their neighbours' counts and shares take in part of that weight.", "These states are calculated without spin–orbit coupling, which would split Pt 5d and Sn 5p."], "structure": {"cell": {"a": 7.967}, "sites": [["Pt", "4a", 0, 0, 0], ["Pt", "24d", 0, 0.25, 0.25], ["Sn", "4b", 0.5, 0.5, 0.5]], "relaxed_in": "r²SCAN", "starting_structure": "a calculated one, made by putting other elements into a structure from the Materials Project or the Crystallography Open Database and relaxing it with the learned potential PET-OMat"}, "values": {"filled_shells": {"Pt 5d": {"electrons_per_atom": 9.0, "centre_eV": -3.35, "lower_mark_eV": -6.0, "upper_mark_eV": -0.8}, "Sn 5s": {"electrons_per_atom": 1.4, "centre_eV": -8.11, "lower_mark_eV": -10.6, "upper_mark_eV": -0.8}, "Sn 5p": {"electrons_per_atom": 2.5, "centre_eV": -5.48, "lower_mark_eV": -7.7, "upper_mark_eV": -2.5}}, "states_at_the_fermi_level_per_eV_per_atom": 1.17, "mean_states_per_eV_per_atom_in_ranges_from_the_fermi_level": {"−1.5 to 0 eV": 1.08, "−0.3 to 0 eV": 1.26, "0 to 0.3 eV": 0.87, "0 to 1.5 eV": 0.44}, "shares_at_the_fermi_level_percent": {"Pt 5d": 94, "Sn 5s": 1, "Sn 5p": 1, "the rest": 4}, "states_at_the_fermi_level_per_eV_per_atom_of_its_element": {"Pt 5d": 1.26, "Sn 5s": 0.13, "Sn 5p": 0.071}}, "ground_state": {"method": "r²SCAN", "program": "our DFT code", "energy_above_hull_meV_per_atom": 10, "magnetic_order": "none"}, "notes_on_the_results": {"notes": ["Within 1.5 eV of the Fermi level the density of states, per eV and atom and averaged over about 0.1 eV, is highest (1.31) at −0.20 eV. Within 1.5 eV of the Fermi level it is lowest (0.22) at +1.15 eV."]}, "run_times": {"this_property": ["Our DFT code, r²SCAN single point with density of states (8 atoms, 8×8×8 k-mesh, 14×14×14 k-mesh for the density of states): 24 s on 4 vCPUs (AMD EPYC)."]}}